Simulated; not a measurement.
{"formula": "Na4Ge2Te5", "space_group": "P-1", "property": "band gap under pressure", "method": {"name": "r²SCAN+rVV10, from cells of slightly less and more volume with the shape and atoms relaxed, at 0 K", "program": "dft", "known_error": "In our tests of r²SCAN on nine mostly stiff crystals without moments, the gap's dE/d ln V was on average 1.0 eV from the measured one and its dE/dP 7 meV per GPa, though a soft crystal's error per GPa can be many times that."}, "notes": ["The slopes leave out spin–orbit coupling, which can change them.", "The remaining notes are on the crystal's structure and ground state.", "The gap in r²SCAN+rVV10 is typically 20 to 30% too narrow, by our tests."], "values": {"gap_slope_with_pressure_meV_per_GPa": -64.7, "gap_slope_with_log_volume_eV": 1.29, "least_direct_gap_slope_with_log_volume_eV": 1.03, "hydrostatic_bulk_modulus_GPa": 20.0}, "structure": {"cell": {"a": 7.854, "b": 9.553, "c": 10.608, "alpha": 68.74, "beta": 70.84, "gamma": 68.13}, "sites": [["Na", "2i", 0.0334, 0.2638, 0.4828], ["Na", "2i", 0.1812, 0.0489, 0.086], ["Na", "2i", 0.2252, 0.5591, 0.076], ["Na", "2i", 0.3745, 0.3652, 0.6912], ["Ge", "2i", 0.3943, 0.7617, 0.6446], ["Ge", "2i", 0.4151, 0.9391, 0.7552], ["Te", "2i", 0.1016, 0.6695, 0.7877], ["Te", "2i", 0.1029, 0.1559, 0.7819], ["Te", "2i", 0.302, 0.9434, 0.4059], ["Te", "2i", 0.3085, 0.4701, 0.3751], ["Te", "2i", 0.4885, 0.234, 0.0167]], "relaxed_in": "r²SCAN+rVV10", "starting_structure": "a measured one from the Crystallography Open Database"}, "ground_state": {"method": "r²SCAN+rVV10", "program": "dft", "energy_above_hull_meV_per_atom": 0, "band_gap_eV": 1.29, "band_gap_with_spin_orbit_eV": 1.22, "magnetic_order": "none"}, "notes_on_the_results": {"notes": ["With 2% less and more volume (steps of 0.02 in ln V), and the shape and atoms relaxed, the pressure changes by +0.42 and −0.38 GPa, which is a bulk modulus of 20.0 GPa. Each 1% of volume changes a by 0.42%, b by 0.30% and c by 0.32%, and the angles too.", "The r²SCAN+rVV10 gap changes by −25 meV when squeezed and by +27 meV when stretched, so dE/d ln V is 1.29 eV and dE/dP is −64.7 meV per GPa.", "The least direct gap changes by −19 meV when squeezed and by +23 meV when stretched, so its dE/d ln V is 1.03 eV and its dE/dP is −51.5 meV per GPa."]}, "run_times": {"this_property": ["r²SCAN+rVV10 relaxation in a fixed cell, 9 runs (22 atoms, 60 k-points): from 40 s (3 steps) to 96 s (6 steps) on 16 vCPUs (AMD EPYC), summing to 10 min.", "r²SCAN+rVV10 single point with band energies, 3 runs (22 atoms, 18 k-points): from 29 s to 35 s (both of those: bands at 68 k-points) on 16 vCPUs (AMD EPYC), summing to 97 s.", "Together these used 3.1 vCPU-hours."]}}